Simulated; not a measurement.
{"what": "the S 2p, Ga 2p and N 1s XPS lines at a defect", "defect": "a dangling bond on N, backed by three Ga", "passivant": "S in place of the N", "place": "1.2 Å into the GaN from interface 2, the N face, (000-1), of GaN under Al₂SiO₅", "stack": "Al₂SiO₅ on GaN(0001)", "model": "The clean cell has 275 atoms and is 11.5 × 11.5 Å in the plane. It repeats 13 Å of GaN and 11 Å of amorphous Al₂SiO₅, with no vacuum. The cell is a periodic stack of 13 Å of GaN(0001), at its own r²SCAN lattice in the plane, and 11 Å of amorphous Al₂SiO₅, of about 2.8 g/cm³. The channel's two faces have 14 Ga–O, 7 N–Al, 5 N–Si, 3 N–H and 1 Ga–H bonds. The film has just enough oxygen to close every shell. The learned potentials NEP89 and PET-MAD melted the film and cooled it over about 110 ps, with restraints that kept the faces' chosen bonds, the layers and a small dipole, and kept it from crystallising. It was chosen from several such quenches for a clean gap and a weak field in the channel, in r²SCAN. r²SCAN made and undid 12 defects in it, to let it settle, and relaxed its atoms and its period. A real interface has many local structures, and this is only one model.", "method": "XPS binding energies by ΔSCF in VASP 6.6.1, with plane waves to 420 eV and PAW potentials, in the screened hybrid HSE06, the meta-GGA r²SCAN and the GGA PBEsol, each self-consistent. A binding energy is the total energy with one core electron taken from one atom, less the ground state's, with the atoms held. The valence electrons relax about the hole. The hole is spherical and has no spin, and the other core electrons are frozen, so there are no multiplets, spin–orbit splittings, satellites or widths. The structures were relaxed beforehand in our DFT code's HSE06. The runs have the one k-point (¼, ¼, ¼). The electron leaves the cell, and the hole's periodic images are removed by this study's own solution of Komsa and Pasquarello's model, with the layers' calculated optical permittivities. That leaves a lone hole at its nearest interface, with the thick layer on each side going on for ever, and with any layer of under 8.5 Å between them as it is. No layer has free carriers. The defect has the lowest form that a search found near its site, from starts that were built by rule or proposed by learned potentials. It's named as it was built, and its bonds show what it became. Only a few of the added and near atoms have a hole. Most near ones were picked for a bond to an added atom or for the largest change of their potential in our DFT code, so they aren't typical. Each charge has the spin that a search for lower electronic states found in our DFT code, and keeps it with the hole. Of the charges that stayed at the defect, those given are up to three that HSE06 has lowest as the Fermi level crosses the gap of GaN, with the one at its top, and the neutral one of a bare O vacancy. None under −4 was tried, and those over +4 only for some impurities and added protons. The defect's own images are removed by that model too, with static permittivities, and its cell is lined up with the clean stack at the far atoms. The PAW files are Al_GW, Ga_d, H, N, O, S_GW and Si_GW. VASP's warning from BRMIX comes once, as a charged cell's run starts from neutral atoms' densities, and is harmless there. Where mixing didn't settle, a run went on by direct minimisation, and any error from FEXCP is that first try's.", "known_errors": "Against measurements, this study's HSE06 values (r²SCAN's at metals) were off on average by 0.32 eV (28.4%) in 55 shifts of atoms at interfaces or defects (with the right sign in 50 of the 51 of 0.3 eV or more), 0.33 eV (12.1%) in 16 shifts between layers (with the right sign in 16 of the 16 of 0.3 eV or more) and 0.42 eV (42% of a typical shift of 1 eV) in 38 lines counted from another element's or from a metal's Fermi level. Our marks are 25% with nine right signs in ten for each of the first two groups, and 0.5 eV for the third. By those, the first misses. Without GeO₂'s values, whose miss led us to change Ge's PAW file, the first group was 0.29 eV (26.6%) off, and the first misses. 49 more measured values have no calculated one. A measured peak's assignment to a bonding is itself often inferred, and some were measured on another shell, as Ga's and Ge's 3d. Of the shifts in the first two groups, Ga's 6 were 0.39 eV (55%) off, too small. As a test of the frozen core, HSE06's shifts between gas molecules were set against all-electron ΔSCF in PySCF: S 2p was, on average over 2 shifts, 0.52 eV (7%) too large; Ga 2p was, on average over 2 shifts, 0.08 eV (5%) too large; N 1s was, on average over 5 shifts, 0.07 eV (2%) off. In r²SCAN, a cell of twice the area moved six shifts in three clean stacks by up to 0.04 eV (4% of a shift of 1 eV), and a 4 × 4 mesh of k-points by up to 0.01. A shift between two layers includes this model's interface dipole. Its error can only be judged from the band offsets, which have the functional's own error too. Over this study's defects the size checks average 0.02, 0.03 and 0.07 eV at charges 0, ±1 and ±2 (about 9, 3 and 6% of the initial-state changes), though far-reaching forms have none. At ±3 and ±4, where few have one, the correction for the defect's images averages 0.4 eV (25%). No higher charge has one, so those are the least sure. ", "notes": ["With the defect in charge +1, some of its carriers may lie in one of the stack's own traps, and not on the defect.", "An unpaired electron splits the lines of the atoms that it lies on, and the values are of the mean.", "No value is given where the hole pulls an empty level under the filled ones, and draws electrons into it, which sudden photoemission need not do. That is so in PBEsol for Ga26 in charge +1, and in r²SCAN and PBEsol for N8 in charge +1.", "No value is given where it wasn't run, as r²SCAN's hole had drawn electrons into an empty level. That is so in HSE06 for N8 in charge +1."], "conventions": "A shift is positive where the binding energy is higher, and counts from a layer's mean line in the clean stack: Ga 2p and N 1s from that of the GaN. A mean line is that of the layer's regular inner atoms, with their mean initial state and the mean screening of up to three of them. A shift's initial-state part is that of the core's Kohn–Sham level in the ground state, and its final-state part is the rest, which comes from how the hole is screened. Each binding energy is calculated as a difference from the same line in a gas, and put on an absolute scale by the measured S 2p₃/₂ at 170.2 eV in H₂S (as given in Jolly, Lawrence Berkeley Laboratory report LBL-2565, 1974) and N 1s at 405.56 eV in NH₃ (as given in Huang, J. Chem. Theory Comput., 20, 7990, 2024). A shift uses no measured value. The valence edge of GaN is its bulk's, at the layer's middle in the clean stack, in each functional's own bands, and a crystal's includes spin–orbit coupling. Its distance from this cell's last filled level is our DFT code's, with r²SCAN's for PBEsol. A measurement from the Fermi level is higher by that level's height over the edge. An IAO charge is an atom's charge in our DFT code's intrinsic atomic orbitals, in HSE06, without the hole. Atoms keep their numbers in the clean stack. A depth counts from the plane that divides two layers, which an interface's own atoms can lie on either side of. Interface 1 is the Ga face, (0001), of GaN under Al₂SiO₅. Interface 2 is the N face, (000-1), of GaN under Al₂SiO₅. Added atoms follow the last. A change is an atom's binding energy with the defect, less its own in the clean stack. Places in Å count from the defect's centre, with z across the layers.", "mean_lines_of_the_clean_stack": [{"line": "Ga 2p", "layer": "GaN", "inner_atoms": 45, "of_which_a_hole_counts_in_the_mean": 1, "shift_eV": "the zero", "Ga 2p binding energy from the valence edge of GaN, less that of gaseous GaCl₃ from the vacuum, eV": {"HSE06": -11.12, "r²SCAN": -10.54, "PBEsol": -10.21}, "standard_deviation_of_their_initial_state_shifts_in_PBEsol_eV": 0.05, "slope_of_the_layer's_initial_state_shifts_along_z_in_PBEsol_eV_per_nm": 0.02, "part of the line that is screening by the other layers, in the continuum model, eV": 0.04}, {"line": "N 1s", "layer": "GaN", "inner_atoms": 45, "of_which_a_hole_counts_in_the_mean": 1, "shift_eV": "the zero", "N 1s binding energy from the valence edge of GaN, eV": {"HSE06": 395.26, "r²SCAN": 395.72, "PBEsol": 396.19}, "standard_deviation_of_their_initial_state_shifts_in_PBEsol_eV": 0.06, "slope_of_the_layer's_initial_state_shifts_along_z_in_PBEsol_eV_per_nm": 0.02, "part of the line that is screening by the other layers, in the continuum model, eV": 0.04}], "the_same_atoms_in_the_clean_stack": [{"atom": "Ga26", "place": "1.6 Å into the GaN from interface 2", "bonds_angstrom": {"N8": 1.921, "N12": 1.948, "N11": 1.955, "N41": 1.956}, "iao_charge": 0.87, "Ga 2p shift, eV": {"HSE06": -0.11, "r²SCAN": -0.1, "PBEsol": -0.09}, "parts_of_PBEsol's_shift_eV": {"final_state": 0.09}}, {"atom": "N8", "place": "1.0 Å into the GaN from interface 2", "bonds_angstrom": {"Ga22": 1.911, "Ga21": 1.921, "Ga26": 1.921, "Al177": 2.037}, "iao_charge": -0.89, "N 1s shift, eV": {"HSE06": -0.61, "r²SCAN": -0.59, "PBEsol": -0.56}, "parts_of_PBEsol's_shift_eV": {"initial_state": -0.76, "final_state": 0.2}}], "with_the_defect": [{"charge": "+1", "net_spin_moment_mu_B": 1, "hirshfeld_spins_in_dft's_HSE06": {"N8": 0.73}, "place": "0.6 Å into the GaN from interface 2", "new_bonds_angstrom": {"Ga25–S276": 2.26, "Ga26–S276": 2.23, "Ga29–S276": 2.26}, "broken_bonds_angstrom": {"N8–Al177": 2.96, "Al223–O233": 2.84}, "atoms_with_a_hole": [{"atom": "S276", "which": "added", "place": "0.6 Å into the GaN from interface 2", "bonds_angstrom": {"Ga26": 2.228, "Ga29": 2.257, "Ga25": 2.258}, "bond_angles_degrees": [100, 100, 101], "iao_charge": -0.15}, {"atom": "Ga26", "which": "bonded to the added S", "place": "1.7 Å into the GaN from interface 2", "bonds_angstrom": {"N12": 1.909, "N8": 1.909, "N41": 1.927, "S276": 2.228}, "iao_charge": 0.75}, {"atom": "N8", "which": "3.3 Å from the defect's centre", "place": "1.4 Å into the GaN from interface 2", "bonds_angstrom": {"Ga22": 1.901, "Ga26": 1.909, "Ga21": 1.926}, "bond_angles_degrees": [114, 120, 121], "iao_charge": -0.58}], "near_atoms_angstrom": {"S276": [0.0, 0.0, 0.0], "Ga26": [-1.36, 1.36, 1.12], "Ga29": [1.94, 0.46, 1.05], "Ga25": [-0.51, -1.98, 0.96], "O207": [1.75, -1.19, -1.94], "O264": [-2.68, -0.49, -1.4], "O224": [0.94, 2.3, -1.85], "O191": [-0.87, -2.51, -1.77], "N12": [-0.8, 3.06, 0.45], "N10": [0.93, -3.12], "N14": [2.29, 2.29], "N8": [-3.13, 0.71, 0.81], "N7": [-2.29, -2.38], "N13": [3.2, -0.85, 0.41], "Al184": [0.9, -2.79, -1.64], "Al181": [-0.56, 3.07, -1.47], "N40": [-0.45, -1.85, 2.92]}, "PBEsol's initial-state changes of the near atoms' lines, with no hole, eV": {"N10 1s": 0.3, "N13 1s": 0.3}}, {"charge": "0", "net_spin_moment_mu_B": 0, "place": "0.6 Å into the GaN from interface 2", "new_bonds_angstrom": {"Ga25–S276": 2.25, "Ga26–S276": 2.25, "Ga29–S276": 2.23}, "atoms_with_a_hole": [{"atom": "S276", "which": "added", "place": "0.6 Å into the GaN from interface 2", "bonds_angstrom": {"Ga29": 2.227, "Ga25": 2.246, "Ga26": 2.249}, "bond_angles_degrees": [100, 101, 103], "S 2p₃/₂ binding energy from the valence edge of GaN, eV": {"HSE06": 159.96, "r²SCAN": 160.46, "PBEsol": 160.82}}, {"atom": "Ga26", "which": "bonded to the added S", "place": "1.6 Å into the GaN from interface 2", "bonds_angstrom": {"N8": 1.9, "N12": 1.932, "N41": 1.944, "S276": 2.249}, "iao_charge": 0.74, "Ga 2p shift, eV": {"HSE06": -0.09, "r²SCAN": -0.08, "PBEsol": -0.08}, "parts_of_PBEsol's_shift_eV": {"initial_state": 0.0, "final_state": -0.08}, "change_eV": {"HSE06": 0.02, "r²SCAN": 0.02, "PBEsol": 0.01}, "parts_of_PBEsol's_change_eV": {"initial_state": 0.19}}, {"atom": "N8", "which": "3.3 Å from the defect's centre", "place": "1.0 Å into the GaN from interface 2", "bonds_angstrom": {"Ga22": 1.896, "Ga26": 1.9, "Ga21": 1.919, "Al177": 2.059}, "iao_charge": -0.89, "N 1s shift, eV": {"HSE06": -0.66, "r²SCAN": -0.64, "PBEsol": -0.61}, "parts_of_PBEsol's_shift_eV": {"initial_state": -0.81, "final_state": 0.2}, "change_eV": {"HSE06": -0.05, "r²SCAN": -0.05, "PBEsol": -0.05}, "parts_of_PBEsol's_change_eV": {"initial_state": -0.05, "final_state": 0.0}}], "near_atoms_angstrom": {"S276": [0.0, 0.0, 0.0], "Ga29": [1.92, 0.45, 1.03], "Ga25": [-1.98, 0.92], "Ga26": [-1.48, 1.34, 1.04], "O264": [-2.14, -0.61, -1.67], "O207": [1.67, -1.26, -1.95], "O224": [0.84, 2.35, -1.86], "N12": [-0.85, 3.07, 0.45], "N14": [2.24, 2.29, 0.46], "N8": [-3.15, 0.72, 0.39], "N10": [0.9, -3.13, 0.24], "N13": [3.16, -0.87], "N7": [-2.3, -2.38, 0.26], "Al184": [0.86, -2.88, -1.67], "N40": [-1.86, 2.88], "N44": [1.77, 0.46, 2.97], "Al181": [-0.65, 3.11, -1.46]}, "PBEsol's initial-state changes of the near atoms' lines, with no hole, eV": {"Ga29 2p": 0.21, "Ga25 2p": 0.22, "Ga26 2p": 0.19, "O264 1s": -0.19, "O207 1s": -0.11, "O224 1s": -0.08, "N12 1s": -0.01, "N14 1s": 0.0, "N8 1s": -0.05, "N10 1s": 0.03, "N13 1s": 0.0, "N7 1s": -0.03, "Al184 2p": 0.05, "N40 1s": 0.12, "N44 1s": 0.11, "Al181 2p": 0.04}}], "agreement_of_the_functionals_on_the_changes": {"margin": 0.1, "all methods": {"on_each_atom's_sign": {"agree": 1, "disagree": 0, "too_close_to_tell": 2}, "on_each_pair's_order": {"agree": 2, "disagree": 0, "too_close_to_tell": 1}}, "r²SCAN against HSE06": {"on_each_atom's_sign": {"agree": 1, "disagree": 0, "too_close_to_tell": 2}, "on_each_pair's_order": {"agree": 2, "disagree": 0, "too_close_to_tell": 1}, "mean_difference": -0.02, "mean_absolute_difference_as_percent_of_the_mean_size": 9.8, "mean_absolute_difference_in_changes_between_atoms_as_percent_of_their_mean_size": 10.2}, "PBEsol against HSE06": {"on_each_atom's_sign": {"agree": 0, "disagree": 0, "too_close_to_tell": 2}, "on_each_pair's_order": {"agree": 0, "disagree": 0, "too_close_to_tell": 1}, "mean_difference": -0.005, "mean_absolute_difference_as_percent_of_the_mean_size": null, "mean_absolute_difference_in_changes_between_atoms_as_percent_of_their_mean_size": null}}, "median minutes for one hole on 32 CPUs, with each functional starting from the last one's orbitals": {"PBEsol": 8.1, "r²SCAN": 6.8, "HSE06": 51.3}, "run_times": ["single points of the ground state in VASP, in PBEsol, then r²SCAN, then HSE06, 3 runs (274 to 275 atoms): 2,854 to 10,428 s each on 32 vCPUs (AMD EPYC, Intel Xeon).", "single points with a core hole in VASP, in PBEsol, then r²SCAN, then HSE06, 9 runs (274 to 275 atoms): 2,834 to 7,442 s each on 32 vCPUs (AMD EPYC, Intel Xeon).", "single points with a core hole in VASP, in PBEsol, then r²SCAN (274 atoms): 2,974 s on 32 vCPUs (AMD EPYC)."]}